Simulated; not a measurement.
{"title": "PH₂* + H* → PH* + H₂(g), at two bonded surface atoms (Al–PH₂ and As–H) on AlAs(110)", "sort": "elimination from an adsorbed fragment", "process": "epitaxy on AlAs from the vapour, or its doping, pretreatment or contamination", "equation": "PH₂* + H* → PH* + H₂(g)", "surface": "AlAs(110): unreconstructed, and the face of cleavage rather than the usual one of growth. It is clean but for the reacting site. The site is two bonded surface atoms (Al and As), of which the first bears PH₂ and the second H. In the equation, * marks a group on the surface.", "series": [{"series": "elimination from an adsorbed fragment, as the reaction changes (crystal: AlAs; face: (110); cover of the other sites: none; site: two bonded surface atoms)", "what_changes": "the reaction", "here": "PH₂* + H* → PH* + H₂(g), at two bonded surface atoms (Al–PH₂ and As–H)"}, {"series": "elimination from an adsorbed fragment, as the crystal changes (reaction: PH₂* + H* → PH* + H₂(g); face: (110); cover of the other sites: none; site: two bonded surface atoms)", "what_changes": "the crystal", "here": "AlAs, at two bonded surface atoms (Al–PH₂ and As–H)"}], "method": {"slab": "The slab has 5 atomic layers, and was built at the bulk's r²SCAN+rVV10 lattice constants. Its lowest layer is held, as is the underside's ending of H. The top's reconstruction and cover were chosen, and weren't tested against others. For this record DFT relaxed all but the 24 held atoms of the slab's 76 (Al₃₀As₃₀PH₁₅), in a periodic cell of 12.02 by 11.33 Å at 90° (1.36 nm²) that is 30 Å high. Any DFT that went into making the slab beforehand, as for its lattice constants, was done in our DFT code, another plane-wave PAW code.", "dft": "Plane-wave PAW DFT in VASP 6.6.1, with a cutoff of 500 eV, a 2×2 mesh of k-points shifted from Γ by 0.5 and 0.5 of a step, Gaussian smearing of 0.02 eV and a dipole correction. Each gas is one molecule in a box, at the same cutoff. The PAW datasets are VASP's Al, As_d, H_GW and P_h, whose projectors are applied in real space on slabs. Structures were converged on r²SCAN+rVV10's own forces, to 0.03 eV/Å unless a doubt says otherwise, by our optimiser, in which a learned potential only chooses the next point, or for some of this step's minima by a preconditioned L-BFGS on DFT's forces alone. Each energy is then a single point from a fresh start, with its total moment held at a whole number. Where a closed shell on a slab had orbitals that polarise easily, or a narrow gap, a start with opposed moments was tried too, and a triplet if that won, if the gap was narrow or, in r²SCAN+rVV10, if one atom had filled and empty levels close together. A molecule with a small gap was tried at other total moments. Other methods began from r²SCAN+rVV10's moments, and on a slab kept an open shell's total. The lowest state is given, and that search can miss a lower one. The values in HSE06-D3(BJ), rev-vdW-DF2 and RPBE are such single points on r²SCAN+rVV10's structures, and not those methods' own minima or saddles. RPBE has no dispersion term, so can put a state that dispersion binds, as it does a large adsorbed molecule, far too high. Short launches in RPBE start each run, seed its spins, and print the charges of r²SCAN+rVV10's orbitals, which they then hold still. Their energies and forces, of which VASP can warn, aren't used.", "search": "Paths were searched with the potential PET-MAD (PET-MAD-S 1.6, learned from r²SCAN without spin), with D3(BJ) added. From 4 choices of reacting atoms it relaxed 96 poses with the bonds half made, tried to climb from 4 of them to saddles, and drove the bonds from 26 other starts, and found 4 paths, repeats included. The choices were of these sorts: the group's H leaves with the other site's H; the group's H leaves with the other site's H, and its P atom bonds to that site. 2 of the lowest paths were then tried in DFT. The record gives one that runs downhill from the gas if there is one, and otherwise the lowest, preferring those without side reactions. Each saddle has a negative curvature in DFT, and was followed down on both sides. A lower path, or another reaction altogether, may exist.", "zero_point_terms": "They are harmonic, from the vibrations of 8 atoms at and around the reacting bonds, with all the others held. Each is for r²SCAN+rVV10's own states, and needn't suit a method whose value is between others. DFT's are from central differences of 0.03 Å, which soften the turning of an X–H, so that a free H₂'s or HF's reads up to about 200i cm⁻¹. "}, "known_errors": ["This sort of step hasn't been checked against measurements. Where 17 of our saddles' energies from the gas were set against experiments, mostly for small molecules on silicon and metals, r²SCAN+rVV10 was off by 0.38 eV on average (70% of their mean size), and too low in 16. On the same structures the error was 0.30 eV (55%) in rev-vdW-DF2, 0.28 eV (51%) in RPBE. These checks, and any counts of repeated searches, are from calculations in our DFT code, another code. On our DFT code's structures for 81 cases, VASP's barriers and energies differed from that code's by a mean 0.016 eV in r²SCAN+rVV10 (1.4% of their mean size), by 0.009 eV or less in HSE06-D3(BJ) and RPBE (under 1%), and by 0.031 eV in rev-vdW-DF2 (3%). In the 38 quickest of 64 cases that were repeated whole, r²SCAN+rVV10's values differed by a median 0.013 eV (1%). But three of those searches ended with another path or site, and had values up to fourfold, or 1.5 eV, apart.", "In 94 random steps of this kind, a second search with two to four times the tries found a path more than 0.1 eV lower, or one with no barrier, in 6, where barriers averaged 1.0 eV. Six slower ones hadn't ended, and neither search can find a mechanism that wasn't among its routes.", "In our DFT code, a finer k-mesh moved barriers and reaction energies by under 0.01 eV on average (under 1%), and by 0.17 eV at most.", "Energies are electronic ones, extrapolated to no smearing, with no zero-point, thermal or entropy terms and no spin–orbit coupling. They hold for this slab and coverage, and the slab's size wasn't varied for this case."], "doubts": ["Some of these results are doubtful; see the notes after them."], "reacting_bonds": {"site_and_mechanism": "the group's H leaves with the other site's H, and its P atom bonds to that site", "bonds_to_form": ["H76–H73", "P74–As4"], "bonds_to_break": ["P74–H76", "As4–H73"]}, "outcome": "Two saddles were found on the path.", "values": [{"quantity": "barrier", "definition": "The energy of saddle 2 less that of the surface before the step. It's the path's largest rise from a minimum to a later saddle.", "eV": null}, {"quantity": "reverse barrier", "definition": "The energy of saddle 2 less that of the path's end. It's the largest such rise on the way back from the path's end.", "eV": null}, {"quantity": "reaction energy", "definition": "The energy of the products apart less that of the surface before the step. It's negative where the step releases energy. The surface after was relaxed from this path's end, and may not be in its lowest form.", "eV": {"r²SCAN+rVV10": 0.94, "HSE06-D3(BJ)": 1.0, "rev-vdW-DF2": 0.77, "RPBE": 0.67}, "agreement": "The slab's 3 methods with dispersion agree on the sign, and span 0.23 eV, or 24% of r²SCAN+rVV10's value. RPBE, without dispersion, has the same sign as r²SCAN+rVV10.", "zero_point_term_to_add_eV": {"r²SCAN+rVV10": -0.15}}, {"quantity": "reaction energy to the lowest product found", "definition": "The same equation's energy, to the lowest product of a separate search over sites and conformers, which a learned potential proposed and DFT relaxed. No path to that product was calculated. This case's series take this value. Its route or site, before it relaxed: the group's H leaves with the other site's H, and its P atom bonds to that site. In it As4 is bonded to P74, Al16, Al7 and Al8; P74 is bonded to H76, Al8, Al7 and As4.", "eV": {"r²SCAN+rVV10": 0.7, "HSE06-D3(BJ)": 0.82, "rev-vdW-DF2": 0.54, "RPBE": 0.46}, "agreement": "The slab's 3 methods with dispersion agree on the sign, and span 0.28 eV, or 40% of r²SCAN+rVV10's value. RPBE, without dispersion, has the same sign as r²SCAN+rVV10."}, {"quantity": "reaction energy before anything leaves", "definition": "The energy of the path's end less that of the surface before the step.", "eV": {"r²SCAN+rVV10": 0.9, "HSE06-D3(BJ)": 0.94, "rev-vdW-DF2": 0.73, "RPBE": 0.71}, "agreement": "The slab's 3 methods with dispersion agree on the sign, and span 0.21 eV, or 23% of r²SCAN+rVV10's value. RPBE, without dispersion, has the same sign as r²SCAN+rVV10.", "zero_point_term_to_add_eV": {"r²SCAN+rVV10": -0.12}}, {"quantity": "desorption energy of what leaves", "definition": "The energy of the products apart less that of the path's end. It includes the surface's relaxation afterwards, and no barrier to it was searched for.", "eV": {"r²SCAN+rVV10": 0.03, "HSE06-D3(BJ)": 0.06, "rev-vdW-DF2": 0.03, "RPBE": -0.04}, "agreement": "The slab's 3 methods with dispersion agree on the sign, and span 0.03 eV.", "zero_point_term_to_add_eV": {"r²SCAN+rVV10": -0.03}}], "notes": ["No rate is given, since the barrier or the vibrations that were calculated don't support one.", "HSE06-D3(BJ)'s exact exchange is on VASP's coarser grid (PRECFOCK = Fast). "], "states": {"about": "All of these are r²SCAN+rVV10's, unless a key names another method. An atom's number is its place in the cell, and a bonded neighbour is any atom within about 1.3 times the sum of the covalent radii, which at a saddle can be a mere contact. Energies count from the surface before the step, with any arriving gas far away. An imaginary wavenumber is from DFT's curvature along a direction that the optimiser's model gave, so its size is roughly a lower limit. Stiff vibrations are the harmonic ones above 1300 cm⁻¹, of the atoms around the reacting bonds alone. An atom's moment is that within its Voronoi cell. A slab's gap and edges are those of the whole thin slab at its k-points, surface states and underside included, so they aren't the material's own. Those points omit Γ, so they can overstate even the slab's gap, and serve only to compare states. Where a molecule has no bound empty level, its LUMO is a state of its box. The dipole is the whole cell's, and is positive where its positive end is on top. Bader's charges are from VASP's smooth valence density, in basins that critic2 found, and in tests lay up to 0.23 e from those of our DFT code (about 6% of Si's, and 10% of H's). Bader's charges are left out where their basins were doubtful, and on a slab with covalent bonds between like atoms, where their signs can mislead. Hirshfeld's are on another scale, and are usually several times smaller. ", "in_order": [{"state": "the surface before the step", "is": "a minimum", "energy_eV": 0.0, "lengths_Å": {"H76–H73": 3.45, "P74–As4": 4.01, "P74–H76": 1.43, "As4–H73": 1.51}, "stiff_vibrations_per_cm": [2190, 2343, 2366], "bonded_neighbours_Å": {"As4": "H73 1.51, Al7 2.44, Al16 2.48, Al8 2.55", "H73": "As4 1.51", "P74": "H75 1.42, H76 1.43, Al8 2.34", "H76": "P74 1.43"}, "bader_charges_e": {"As4": -1.16, "H73": -0.2, "P74": 0.23, "H76": -0.45}, "hirshfeld_charges_e": {"As4": -0.08, "H73": -0.01, "P74": -0.09, "H76": -0.03}, "gap_eV": {"r²SCAN+rVV10": 1.9, "HSE06-D3(BJ)": 2.27}, "band_edges_from_the_vacuum_eV": {"r²SCAN+rVV10": {"highest_filled": -5.88, "lowest_empty": -3.98}, "HSE06-D3(BJ)": {"highest_filled": -6.09, "lowest_empty": -3.82}}, "dipole_e_Å": -0.03}, {"state": "the path's start", "is": "a minimum", "energy_eV": 0.02, "lengths_Å": {"H76–H73": 5.31, "P74–As4": 3.8, "P74–H76": 1.42, "As4–H73": 1.51}}, {"state": "saddle 1", "is": "a saddle", "energy_eV": 2.91, "lengths_Å": {"H76–H73": 3.47, "P74–As4": 2.39, "P74–H76": 1.42, "As4–H73": 1.53}, "angles_deg": {"P74–H76–H73": 61, "As4–H73–H76": 73, "H76–P74–As4": 122, "H73–As4–P74": 100}, "imaginary_wavenumber_per_cm": 299, "stiff_vibrations_per_cm": [2006, 2302, 2433], "bonded_neighbours_Å": {"As4": "H73 1.53, P74 2.39, Al7 2.43, Al16 2.47, Al8 2.92", "H73": "As4 1.53", "P74": "H75 1.41, H76 1.42, As4 2.39, Al8 2.44", "H76": "P74 1.42"}, "bader_charges_e": {"As4": -0.74, "H73": -0.19, "P74": 0.53, "H76": -0.4}, "hirshfeld_charges_e": {"As4": -0.01, "H73": -0.01, "P74": 0.09, "H76": 0.01}, "moments_muB": {"cell": 0.0, "Al8": -0.2, "Al7": 0.12}, "gap_eV": {"r²SCAN+rVV10": 0.62, "HSE06-D3(BJ)": 0.76}, "dipole_e_Å": 0.42}, {"state": "intermediate 1", "is": "a minimum", "energy_eV": 1.46, "lengths_Å": {"H76–H73": 3.85, "P74–As4": 2.32, "P74–H76": 1.41, "As4–H73": 1.53}, "other_bonds_since_the_reactants": "Al8–Al16 formed, and As4–Al8 and As4–Al16 parted"}, {"state": "saddle 2", "is": "a saddle", "lengths_Å": {"H76–H73": 1.34, "P74–As4": 2.3, "P74–H76": 1.6, "As4–H73": 1.78}, "angles_deg": {"P74–H76–H73": 121, "As4–H73–H76": 92, "H76–P74–As4": 69, "H73–As4–P74": 77}, "imaginary_wavenumber_per_cm": 1301, "stiff_vibrations_per_cm": [1426, 2328], "bonded_neighbours_Å": {"As4": "H73 1.78, P74 2.30, Al7 2.46, Al16 2.70, Al8 3.11", "H73": "As4 1.78", "P74": "H75 1.42, H76 1.60, As4 2.30, Al8 2.41", "H76": "P74 1.60"}, "bader_charges_e": {"As4": -0.65, "H73": -0.21, "P74": 0.1, "H76": -0.04}, "hirshfeld_charges_e": {"As4": -0.02, "H73": -0.07, "P74": 0.03, "H76": -0.01}, "gap_eV": {"r²SCAN+rVV10": 1.39, "HSE06-D3(BJ)": 1.7}, "dipole_e_Å": 0.11, "other_bonds_since_the_reactants": "As4–Al8 parted"}, {"state": "the path's end", "is": "a minimum", "energy_eV": 0.9, "lengths_Å": {"H76–H73": 0.75, "P74–As4": 2.4, "P74–H76": 3.2, "As4–H73": 3.61}, "stiff_vibrations_per_cm": [2279, 4326], "bonded_neighbours_Å": {"As4": "P74 2.40, Al7 2.42, Al16 2.50, Al8 2.97", "H73": "H76 0.75", "P74": "H75 1.43, Al8 2.30, As4 2.40", "H76": "H73 0.75"}, "bader_charges_e": {"As4": -1.2, "H73": 0.02, "P74": -0.23, "H76": -0.03}, "hirshfeld_charges_e": {"As4": -0.12, "H73": -0.01, "P74": -0.05, "H76": -0.01}, "gap_eV": {"r²SCAN+rVV10": 1.88}, "dipole_e_Å": -0.03}, {"state": "the surface after the step", "is": "a minimum", "lengths_Å": {"P74–As4": 2.4}, "stiff_vibrations_per_cm": [2280], "bonded_neighbours_Å": {"As4": "P74 2.40, Al7 2.42, Al16 2.50, Al8 2.96", "P74": "H75 1.43, Al8 2.30, As4 2.40"}, "bader_charges_e": {"As4": -1.21, "P74": -0.23}, "hirshfeld_charges_e": {"As4": -0.13, "P74": -0.06}, "gap_eV": {"r²SCAN+rVV10": 1.87, "HSE06-D3(BJ)": 2.25}, "band_edges_from_the_vacuum_eV": {"r²SCAN+rVV10": {"highest_filled": -5.89, "lowest_empty": -4.02}, "HSE06-D3(BJ)": {"highest_filled": -6.11, "lowest_empty": -3.86}}, "dipole_e_Å": -0.03}, {"state": "the leaving gas", "is": "a molecule of H₂", "lengths_Å": {"H76–H73": 0.74}, "stiff_vibrations_per_cm": [4376], "bonded_neighbours_Å": {"H73": "H76 0.74", "H76": "H73 0.74"}, "bader_charges_e": {"H73": -0.03, "H76": 0.03}, "hirshfeld_charges_e": {"H73": 0.0, "H76": 0.0}, "homo_lumo_gap_eV": {"r²SCAN+rVV10": 10.86, "HSE06-D3(BJ)": 11.46}}]}, "structures": {"about": "Positions in Å of the reacting groups and the atoms that hold them, with the vacuum along +z. The slab is periodic in its plane, so two bonded atoms may be printed a cell apart. The minima and saddles are r²SCAN+rVV10's.", "the path's start": "As4 2.04 4.26 15.15; Al7 -0.16 5.24 14.82; Al8 4.21 5.57 15.42; Al16 2.01 2.72 13.22; H73 1.84 3.30 16.30; P74 3.95 6.50 17.56; H75 3.10 7.56 17.14; H76 5.13 7.29 17.48", "saddle 1": "As4 1.54 3.96 15.41; Al7 -0.41 5.23 14.71; Al8 4.12 5.10 14.62; Al16 2.14 2.79 13.31; H73 0.92 3.05 16.47; P74 2.99 5.28 16.78; H75 2.07 6.26 17.18; H76 3.46 4.81 18.04", "saddle 2": "As4 1.41 3.71 15.95; Al7 -0.32 5.10 14.90; Al8 3.92 5.14 14.78; Al16 2.13 2.96 13.45; H73 0.76 3.93 17.59; P74 2.56 5.55 16.72; H75 1.68 6.61 16.36; H76 1.62 4.92 17.86", "the path's end": "As4 1.71 3.77 15.63; Al7 -0.17 5.08 14.87; Al8 4.11 5.43 15.08; Al16 2.07 2.85 13.33; H73 -0.45 4.27 18.47; P74 2.59 5.68 16.78; H75 1.88 6.70 16.07; H76 0.10 4.77 18.57"}, "notes_on_the_results": {"doubts": ["Another proposed path, which might be lower, came to nothing in DFT. A fragment took another site first.", "The single point of saddle 1 has a force of 0.14 eV/Å, where the run that made its structure had 0.02. That run had no spin, and the single point has moments."]}, "run_times": ["relaxations with the learned potential PET-MAD and D3(BJ) (76 atoms): 29 s on 8 vCPUs (AMD EPYC).", "search for the step's paths with the learned potential PET-MAD and D3(BJ) (76 atoms): 4,158 s on 16 vCPUs (AMD EPYC).", "r²SCAN+rVV10 relaxation in VASP, with the learned potential PET-MAD choosing the steps (76 atoms): 1,495 s on 32 vCPUs (Intel Xeon).", "r²SCAN+rVV10 single point in VASP, after a rough start in RPBE, 9 runs (74 to 76 atoms): 935 to 4,036 s each on 32 vCPUs (AMD EPYC, Intel Xeon).", "r²SCAN+rVV10 search for saddles and their ends in VASP, with the learned potential PET-MAD choosing the steps, 2 runs (76 atoms): 52,516 to 86,820 s each on 32 vCPUs (AMD EPYC).", "r²SCAN+rVV10 relaxation in VASP, by a preconditioned L-BFGS, 3 runs (74 atoms): 892 to 2,000 s each on 32 vCPUs (AMD EPYC).", "r²SCAN+rVV10 relaxation of a molecule in VASP, by a preconditioned L-BFGS (2 atoms): 69 s on 8 vCPUs (AMD EPYC).", "r²SCAN+rVV10 single point of a molecule in VASP, after a rough start in RPBE (2 atoms): 93 s on 8 vCPUs (Intel Xeon).", "rev-vdW-DF2 single point of a molecule in VASP, after a rough start in RPBE (2 atoms): 37 s on 8 vCPUs (AMD EPYC).", "RPBE single point of a molecule in VASP, after a rough start in RPBE (2 atoms): 20 s on 8 vCPUs (AMD EPYC).", "HSE06-D3(BJ) single point of a molecule in VASP, after a rough start in RPBE (2 atoms): 27 s on 8 vCPUs (AMD EPYC).", "rev-vdW-DF2 single point in VASP, after a rough start in RPBE, 6 runs (74 to 76 atoms): 494 to 1,178 s each on 32 vCPUs (AMD EPYC, Intel Xeon).", "RPBE single point in VASP, after a rough start in RPBE, 6 runs (74 to 76 atoms): 526 to 732 s each on 32 vCPUs (AMD EPYC, Intel Xeon).", "HSE06-D3(BJ) single point in VASP, after a rough start in RPBE, 6 runs (74 to 76 atoms): 3,117 to 13,681 s each on 32 vCPUs (AMD EPYC, Intel Xeon).", "r²SCAN+rVV10 force constants by finite differences in VASP, 5 runs (74 to 76 atoms): 4,764 to 12,617 s each on 32 vCPUs (AMD EPYC, Intel Xeon).", "r²SCAN+rVV10 force constants by finite differences in VASP (2 atoms): 264 s on 8 vCPUs (AMD EPYC).", "search for the lowest product with the learned potential PET-MAD and D3(BJ) (76 atoms): 111 s on 16 vCPUs (Intel Xeon 6975P-C)."]}